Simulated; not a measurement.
{"formula": "Fe3Cr2Sb(PO4)6", "space_group": "P1", "property": "electric field gradients and quadrupole couplings", "method": {"name": "r²SCAN+U (U = 2.5 eV on Fe and 1 eV on Cr)", "program": "dft", "known_error": "In our tests on 74 crystals, none a known magnet or with a U, 83 quadrupole couplings lay typically 10% from the measured ones, but small ones can be far off, and in four salts with nearly degenerate d orbitals Fe's Mössbauer splittings were mostly 1.6 to 3 times too large."}, "notes": ["The gradients are for atoms at rest. Vzz is the tensor's principal value of largest size. A coupling is the size of eQVzz/h, for the isotope's tabulated quadrupole moment Q (Stone, IAEA, INDC(NDS)-0833, 2021). A site's number counts its element's sites in the structure's order.", "Spin–orbit coupling is left out, which can move the gradients at and beside Sb. In our tests it moved some heavy elements' by next to nothing, and Bi's in Bi₂Se₃ by over half.", "The gradients are those of the magnetic state, whose order, uneven filling of the orbitals or slight distortion can give a site a gradient or an asymmetry that the structure's symmetry forbids. Where it makes a site's atoms differ, the largest is given. An NQR line leaves out the hyperfine field of that order, which would split it.", "The remaining notes are on the crystal's structure and ground state.", "In our tests on oxides, the gap in r²SCAN with a U missed measured ones by 0.5 eV on average, and was about as often too wide as too narrow.", "r²SCAN+U can choose the wrong magnetic order, or give one to a crystal that really has none.", "With a U, an order of the d orbitals can distort a crystal far more than it really does."], "caution": "Some of these results are doubtful; see the notes after them.", "values": {"sites": {"Fe1": {"Vzz_1e21_V_per_m2": 2.9, "asymmetry": 0.96}, "Fe2": {"Vzz_1e21_V_per_m2": -2.88, "asymmetry": 0.84}, "Fe3": {"Vzz_1e21_V_per_m2": -3.23, "asymmetry": 0.64}, "Cr1": {"Vzz_1e21_V_per_m2": -9.22, "asymmetry": 0.54, "isotope": "53Cr", "quadrupole_coupling_size_MHz": 33.4, "highest_NQR_line_MHz": 17.5}, "Cr2": {"Vzz_1e21_V_per_m2": -8.31, "asymmetry": 0.49, "isotope": "53Cr", "quadrupole_coupling_size_MHz": 30.1, "highest_NQR_line_MHz": 15.7}, "Sb": {"Vzz_1e21_V_per_m2": -4.25, "asymmetry": 0.39, "Vzz_axis": "towards a neighbouring O", "isotope": "121Sb", "quadrupole_coupling_size_MHz": 55.9, "highest_NQR_line_MHz": 16.3}, "P1": {"Vzz_1e21_V_per_m2": 3.91, "asymmetry": 0.22}, "P2": {"Vzz_1e21_V_per_m2": 3.7, "asymmetry": 0.28}, "P3": {"Vzz_1e21_V_per_m2": 3.61, "asymmetry": 0.42}, "P4": {"Vzz_1e21_V_per_m2": 3.33, "asymmetry": 0.31}, "P5": {"Vzz_1e21_V_per_m2": 4.58, "asymmetry": 0.27}, "P6": {"Vzz_1e21_V_per_m2": 3.74, "asymmetry": 0.76}, "O1": {"Vzz_1e21_V_per_m2": 10.4, "asymmetry": 0.15, "isotope": "17O", "quadrupole_coupling_size_MHz": 6.41, "highest_NQR_line_MHz": 1.91}, "O2": {"Vzz_1e21_V_per_m2": 9.82, "asymmetry": 0.54, "isotope": "17O", "quadrupole_coupling_size_MHz": 6.08, "highest_NQR_line_MHz": 1.73}, "O3": {"Vzz_1e21_V_per_m2": 9.91, "asymmetry": 0.18, "isotope": "17O", "quadrupole_coupling_size_MHz": 6.14, "highest_NQR_line_MHz": 1.83}, "O4": {"Vzz_1e21_V_per_m2": 9.6, "asymmetry": 0.62, "isotope": "17O", "quadrupole_coupling_size_MHz": 5.94, "highest_NQR_line_MHz": 1.67}, "O5": {"Vzz_1e21_V_per_m2": 9.56, "asymmetry": 0.8, "isotope": "17O", "quadrupole_coupling_size_MHz": 5.92, "highest_NQR_line_MHz": 1.62}, "O6": {"Vzz_1e21_V_per_m2": -11.5, "asymmetry": 0.92, "isotope": "17O", "quadrupole_coupling_size_MHz": 7.13, "highest_NQR_line_MHz": 1.91}, "O7": {"Vzz_1e21_V_per_m2": 9.56, "asymmetry": 0.7, "isotope": "17O", "quadrupole_coupling_size_MHz": 5.92, "highest_NQR_line_MHz": 1.65}, "O8": {"Vzz_1e21_V_per_m2": 9.96, "asymmetry": 0.68, "isotope": "17O", "quadrupole_coupling_size_MHz": 6.16, "highest_NQR_line_MHz": 1.72}, "O9": {"Vzz_1e21_V_per_m2": 9.56, "asymmetry": 0.73, "isotope": "17O", "quadrupole_coupling_size_MHz": 5.92, "highest_NQR_line_MHz": 1.64}, "O10": {"Vzz_1e21_V_per_m2": 12.2, "asymmetry": 0.73, "isotope": "17O", "quadrupole_coupling_size_MHz": 7.57, "highest_NQR_line_MHz": 2.09}, "O11": {"Vzz_1e21_V_per_m2": 14.8, "asymmetry": 0.18, "isotope": "17O", "quadrupole_coupling_size_MHz": 9.17, "highest_NQR_line_MHz": 2.73}, "O12": {"Vzz_1e21_V_per_m2": 10.4, "asymmetry": 0.11, "isotope": "17O", "quadrupole_coupling_size_MHz": 6.45, "highest_NQR_line_MHz": 1.93}, "O13": {"Vzz_1e21_V_per_m2": -11.9, "asymmetry": 0.82, "isotope": "17O", "quadrupole_coupling_size_MHz": 7.34, "highest_NQR_line_MHz": 2.0}, "O14": {"Vzz_1e21_V_per_m2": 9.46, "asymmetry": 0.58, "isotope": "17O", "quadrupole_coupling_size_MHz": 5.86, "highest_NQR_line_MHz": 1.66}, "O15": {"Vzz_1e21_V_per_m2": 10.1, "asymmetry": 0.23, "isotope": "17O", "quadrupole_coupling_size_MHz": 6.23, "highest_NQR_line_MHz": 1.85}, "O16": {"Vzz_1e21_V_per_m2": 14.9, "asymmetry": 0.21, "isotope": "17O", "quadrupole_coupling_size_MHz": 9.23, "highest_NQR_line_MHz": 2.74}, "O17": {"Vzz_1e21_V_per_m2": 9.83, "asymmetry": 0.15, "isotope": "17O", "quadrupole_coupling_size_MHz": 6.08, "highest_NQR_line_MHz": 1.82}, "O18": {"Vzz_1e21_V_per_m2": 10.1, "asymmetry": 0.19, "isotope": "17O", "quadrupole_coupling_size_MHz": 6.27, "highest_NQR_line_MHz": 1.87}, "O19": {"Vzz_1e21_V_per_m2": 14.5, "asymmetry": 0.23, "isotope": "17O", "quadrupole_coupling_size_MHz": 9.0, "highest_NQR_line_MHz": 2.67}, "O20": {"Vzz_1e21_V_per_m2": 10.2, "asymmetry": 0.15, "isotope": "17O", "quadrupole_coupling_size_MHz": 6.31, "highest_NQR_line_MHz": 1.88}, "O21": {"Vzz_1e21_V_per_m2": 10.2, "asymmetry": 0.15, "isotope": "17O", "quadrupole_coupling_size_MHz": 6.29, "highest_NQR_line_MHz": 1.88}, "O22": {"Vzz_1e21_V_per_m2": 10.2, "asymmetry": 0.19, "isotope": "17O", "quadrupole_coupling_size_MHz": 6.33, "highest_NQR_line_MHz": 1.88}, "O23": {"Vzz_1e21_V_per_m2": 9.52, "asymmetry": 0.48, "isotope": "17O", "quadrupole_coupling_size_MHz": 5.89, "highest_NQR_line_MHz": 1.7}, "O24": {"Vzz_1e21_V_per_m2": 9.99, "asymmetry": 0.74, "isotope": "17O", "quadrupole_coupling_size_MHz": 6.18, "highest_NQR_line_MHz": 1.71}}}, "structure": {"cell": {"a": 8.466, "b": 8.482, "c": 8.594, "alpha": 91.69, "beta": 118.26, "gamma": 119.34}, "sites": [["Fe", "1a", 0, 0, 0], ["Fe", "1a", 0.0039, 0.4998, 0.5036], ["Fe", "1a", 0.585, 0.2127, 0.7972], ["Cr", "1a", 0.2854, 0.8624, 0.1448], ["Cr", "1a", 0.2937, 0.3571, 0.649], ["Sb", "1a", 0.5815, 0.7134, 0.2933], ["P", "1a", 0.0885, 0.3968, 0.8988], ["P", "1a", 0.0885, 0.9092, 0.6869], ["P", "1a", 0.5017, 0.3098, 0.4028], ["P", "1a", 0.5043, 0.8045, 0.616], ["P", "1a", 0.7826, 0.1067, 0.1861], ["P", "1a", 0.806, 0.6055, 0.1088], ["O", "1a", 0.1061, 0.7498, 0.6369], ["O", "1a", 0.107, 0.9185, 0.8724], ["O", "1a", 0.1185, 0.2468, 0.9691], ["O", "1a", 0.1284, 0.4163, 0.7414], ["O", "1a", 0.2628, 0.1075, 0.704], ["O", "1a", 0.2721, 0.6, 0.0686], ["O", "1a", 0.3216, 0.6059, 0.5902], ["O", "1a", 0.3267, 0.1188, 0.236], ["O", "1a", 0.4616, 0.3024, 0.5598], ["O", "1a", 0.4723, 0.7872, 0.4176], ["O", "1a", 0.4776, 0.4704, 0.3349], ["O", "1a", 0.483, 0.9663, 0.6505], ["O", "1a", 0.6009, 0.9387, 0.2105], ["O", "1a", 0.6287, 0.4475, 0.9179], ["O", "1a", 0.6505, 0.1552, 0.0307], ["O", "1a", 0.6784, 0.6722, 0.1436], ["O", "1a", 0.7193, 0.84, 0.763], ["O", "1a", 0.7237, 0.3559, 0.4707], ["O", "1a", 0.8689, 0.8743, 0.5258], ["O", "1a", 0.8763, 0.367, 0.8453], ["O", "1a", 0.8914, 0.0333, 0.1409], ["O", "1a", 0.9153, 0.5463, 0.2662], ["O", "1a", 0.9546, 0.2638, 0.3782], ["O", "1a", 0.985, 0.7729, 0.0955]], "relaxed_in": "r²SCAN+U (U = 2.5 eV on Fe and 1 eV on Cr)", "starting_structure": "a calculated one from the Materials Project"}, "ground_state": {"method": "r²SCAN+U", "program": "dft", "energy_above_hull_meV_per_atom": 91, "magnetic_order": "ferrimagnetic"}, "notes_on_the_results": {"notes": ["By Löwdin's projections, Sb's p orbital along the axis of Vzz holds 0.56 electrons, and the two across it 0.56 each on average. These counts move charge from anions to cations, so they compare only between sites with like neighbours, and to about 0.03 electron. In our tests an imbalance of under 0.2 electron followed the gradient poorly.", "Where the asymmetry is near 1, Vzz's sign and axis say little.", "The remaining notes are on the crystal's structure and ground state.", "The crystal's relaxation began in space group R3 with 36 atoms in the primitive cell, and didn't keep that symmetry.", "The electrons with a U may settle in several states, and this is the lowest that a search found in this cell."]}, "run_times": {"this_property": ["r²SCAN+U single point with electric field gradients (36 atoms, 120 k-points, spin-polarised): 4.2 min on 16 vCPUs (AMD EPYC).", "r²SCAN+U single point (36 atoms, 120 k-points, spin-polarised): 4.6 min on 16 vCPUs (AMD EPYC).", "Together these used 2.4 vCPU-hours."]}}